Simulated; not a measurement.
{"formula": "KCuZrTeS2", "space_group": "Cmcm", "property": "plasma frequency and Fermi velocity", "method": {"name": "r²SCAN+rVV10", "program": "The DFT code and BoltzTraP2 26.3.1", "known_error": "In our tests on 28 metals, its plasma frequencies missed the measured ones by 13% in the median and were mostly too high, most of all in the magnets Fe and FeSn, at 1.7 and 2.6 times the measured."}, "notes": ["BoltzTraP2 interpolated the bands from 339 irreducible k-points. The sums over the Fermi surface are at 300 K, without spin–orbit coupling. The plasma frequency is Drude's, unscreened. All electrons are taken to have one mean free path λ, which isn't calculated. Correlations that make electrons heavier are left out.", "The remaining notes are on the crystal's structure and ground state.", "r²SCAN+rVV10 puts Cu's and Ag's filled d levels too high, so such a compound's gap is typically 0.6 to 1.1 eV too narrow, and can close."], "caution": "Some of these results are doubtful; see the notes after them.", "values": {"plasma_frequency_eV": 0.46, "rms_fermi_velocity_1e5_m_per_s": 2.06, "resistivity_times_mean_free_path_1e-16_ohm_m2": 551, "lowest_plasma_frequency_eV": 0.06, "highest_plasma_frequency_eV": 0.69, "resistivity_times_mean_free_path_along_best_axis_1e-16_ohm_m2": 253, "resistivity_times_mean_free_path_along_worst_axis_1e-16_ohm_m2": null}, "structure": {"cell": {"a": 3.822, "b": 15.226, "c": 10.348}, "sites": [["K", "4c", 0, 0.2182, 0.25], ["Cu", "4c", 0, 0.5218, 0.25], ["Zr", "4a", 0, 0, 0], ["Te", "4c", 0, 0.9078, 0.25], ["S", "8f", 0, 0.3946, 0.5684]], "relaxed_in": "r²SCAN+rVV10", "starting_structure": "a calculated one from the Open Quantum Materials Database"}, "ground_state": {"method": "r²SCAN+rVV10", "program": "dft", "energy_above_hull_meV_per_atom": 37, "magnetic_order": "none"}, "notes_on_the_results": {"notes": ["The plasma frequency is 0.69 eV along a, 0.39 along c and 0.06 along b, with a root mean square of 0.46. On their own k-mesh, these sums have 0.048 states per eV and atom at the Fermi level.", "The resistivity times λ is 253 × 10⁻¹⁶ Ω m² along a, 707 along c and 12000 along b, with a harmonic mean of 551. A product of over 999 isn't given as a value, since it is only rough, and the k-mesh's noise can make it far too low.", "A plasma frequency under 0.2 eV may be mostly the k-mesh's noise.", "In this method it has few carriers, whose number rests on a slight overlap of the bands, so these figures are only rough."]}, "run_times": {"this_property": ["r²SCAN+rVV10 single point with band energies, 5 runs (12 atoms, 144 k-points): from 12 s (bands at 144 k-points) to 25 s (bands at 320 k-points) on 16 vCPUs, summing to 95 s.", "BoltzTraP2, band interpolation and Boltzmann transport, 3 runs (12 atoms, 3 bands): from 3 s (64 irreducible k-points) to 3 s (339 irreducible k-points) on 4 vCPUs (AMD EPYC), summing to 9 s.", "Together these used 26 vCPU-minutes."]}}